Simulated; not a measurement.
{"fragment": "CH3O", "formula": "CH3O", "covered_by": "C2H5*, 6 in the cell, or 5.9 a nm²", "face": "Ru(0001)", "about": "Part of a network of reactions for the thermal atomic layer deposition of Ru on itself. The slab was cut from the crystal at rev-vdW-DF2's lattice (a = 2.711, c = 4.276 Å), and is 6.4 Å thick, with its lowest 50% of atoms held. In rev-vdW-DF2's tests of this slab with Cl, CO and an adatom, a finer k-mesh than the energies' moved an energy of adsorption by up to 0.01 eV (0.5%), a wider cell (where the site was the same) by 0.01 eV (0.6%), and more held layers by 0.07 eV (3.3%), where the percentages are of those energies' mean size.", "method": "Plane-wave PAW DFT in our DFT code. rev-vdW-DF2 made the structures and vibrations, from starts that learned potentials proposed, and r²SCAN+rVV10, optB88-vdW and RPBE are single points on those structures. optB88-vdW is close kin to rev-vdW-DF2, so their agreement shows little. RPBE has no dispersion, so it binds large fragments too weakly, to the slab and to each other. A star marks what is adsorbed. Energies are electronic, with no zero-point energy unless they say so. PET-MAD ran with D3 dispersion. The slab is Ru64, with its lowest 32 atoms held, in a cell of 1.02 nm² by 25 Å, with a dipole correction. Its k-mesh is 2×2 shifted for structures and 3×3 shifted for energies, which are extrapolated from a Gaussian smearing of 0.2 eV. Each energy had a search for lower electronic states. rev-vdW-DF2's also tested for a magnet, and the other methods have spin only where it found one. In a bond or a structure the slab's atoms are marked (s) and the layer's (l), and z is from the slab's highest atom under the layer alone. Atoms count as bonded within 1.22 times the sum of their covalent radii plus 0.1 Å, and hollows of different stacking aren't told apart. Wavenumbers are with the slab held still, so by the reduced mass the stretch of a bond to one of its atoms is too low, by up to about half where that atom is much the lighter. The layer is held still too, so the stretch of a heavy atom's bond to one of its light atoms can be several times too low. The layer's copies are spectators, and whatever the equation names is added to them. Every structure has that same count, which stay whole on the slab but are arranged anew, and its energy is taken against the layer alone, as its own search arranged it, which needn't be the lowest way. What is added can squeeze the spectators into the rest of a small cell, which can cost more than on a wide face at this coverage. Only a metal atom that is added, bare or in a complex, may bond to spectators, and not if one of its ligands is their like. Any other bond to one counts as another species, and so as another step. Whether such a layer would form, or last at a process's temperature, isn't tested here.", "the_layer_alone_in_rev-vdW-DF2": {"copies_by_their_bonds": {"C to 3 Ru; H to 1 Ru": 2, "C to 1 Ru": 2, "C to 3 Ru; H to 1 Ru (×2)": 1, "C to 2 Ru; H to 1 Ru": 1}}, "known_errors": ["Against 9 binding energies of H, O and small molecules on Ru, Rh and Ir, derived from measurements, the mean absolute error was 0.33 eV (29% of the mean size) in rev-vdW-DF2, 0.49 (43%) in r²SCAN+rVV10, 0.33 (29%) in optB88-vdW and 0.29 (25%) in RPBE. In rev-vdW-DF2, all of them were too strong. RPBE's error is mostly that of NH₃ and two alkanes, which it binds too weakly or not at all. In rev-vdW-DF2, 7 differences between them of over 0.2 eV (0.61 on average) were 25% off, and 100% had the right sign. So rev-vdW-DF2 missed our pass mark (0.2 eV and 25%, with differences under 50% off and 85% right in sign). Trends between faces are barely tested. No measured case had a halogen, a precursor or a large ligand, or was on Mo or a compound.", "That check is of clean faces. Among spectators only two values were checked, water's binding among O on Ru and CO's barrier to burning among O on Rh (with 0.44 of a layer, against the measured 0.5), and the mean absolute error was 0.18 eV (20% of the mean size) in rev-vdW-DF2, 0.33 (37%) in r²SCAN+rVV10, 0.18 (21%) in optB88-vdW and 0.27 (30%) in RPBE. These are too few for a pass.", "A lower arrangement may exist. A fragment that is no step's reactant has seldom had such a start.", "Of 161 random states and tops on covered faces, a search twice as long from another seed found one lower by over 0.1 eV for 29 (18%), by 1.12 eV at most, and only a higher one for 25. It found one for 1 of the 2 that had none.", "In 14 random cases with no spin in the narrower cells, VASP's r²SCAN+rVV10 gave the saddles' heights over their two ends within 0.008 eV of this program's on average (1.0% of their mean size), and 0.04 eV at worst."], "search": "The learned potential PET-MAD relaxed 72 starts, and then 32 changes to the lowest. Some were set aside, as a spectator broke up (12 starts). Another learned potential relaxed the lowest again. DFT relaxed 5 of the proposed structures.", "reaction": "CH4(g) + H2O(g) → CH3O* + 1.5 H2(g)", "its_energy_eV": {"covered": {"rev-vdW-DF2": 1.15, "r²SCAN+rVV10": 1.15, "optB88-vdW": 0.93, "RPBE": 2.33, "range": "1.40 eV, 101% of their mean size (0.22 eV without RPBE)", "signs": "agree"}, "clean": {"rev-vdW-DF2": 0.34, "r²SCAN+rVV10": 0.32, "optB88-vdW": 0.28, "RPBE": 1.18}}, "rise_from_the_clean_face_eV": {"rev-vdW-DF2": 0.8, "r²SCAN+rVV10": 0.83, "optB88-vdW": 0.65, "RPBE": 1.15, "range": "0.50 eV, 58% of their mean size (0.18 eV without RPBE)", "signs": "agree"}, "in_rev-vdW-DF2": {"bonded": "O to 3 Ru", "bonded_on_the_clean_face": "O to 3 Ru", "bonds_to_the_slab_Å": {"O5–Ru(s)": [2.14, 2.28, 2.35]}, "own_bonds_Å": {"C1–H2": 1.1, "C1–H3": 1.1, "C1–H4": 1.1, "C1–O5": 1.42}, "bader_charge_e": -0.53, "bader_charges_e": {"C1": 0.48, "H2": 0.01, "H3": 0.03, "H4": 0.01, "O5": -1.05}, "work_function_eV": {"the_layer_alone": 3.65, "with_it": 3.73}, "wavenumbers_cm-1": "138 199 216 239 302 335 976 1107 1111 1399 1428 1439 2900 2951 3034", "to_the_nearest_spectators_Å": ["H2–H(l) 1.95", "H3–H(l) 2.00", "H3–H(l) 2.20"], "structure_Å": "C1 0.00 0.00 2.96; H2 -0.50 -0.92 3.31; H3 -0.63 0.86 3.22; H4 0.97 0.10 3.49; O5 0.21 -0.06 1.55; Ru(s) 0.36 -1.60 -0.12; Ru(s) -0.97 0.69 -0.07; Ru(s) 1.69 0.74 -0.10; H(l) -0.36 -2.43 2.09; H(l) -1.35 2.72 3.09; H(l) -2.80 0.61 2.95"}, "run_times": ["a search for a fragment's layers with the learned potential PET-MAD (141 atoms): 2,943 s on 16 vCPUs (AMD EPYC).", "anneals by molecular dynamics, and relaxations with a learned potential, and not DFT (106 atoms): 96 s on one shared H100.", "relaxations with a learned potential, and not DFT, 2 runs (106 to 111 atoms): 2 s each on one shared H100.", "rev-vdW-DF2 relaxation of a slab in our DFT code, 9 runs (106 to 111 atoms): 69 to 387 s each on 16 vCPUs (AMD EPYC, Intel Xeon).", "rev-vdW-DF2 single point on a slab in our DFT code, with a search for lower electronic states, 4 runs (106 to 111 atoms): 28 to 601 s each on 16 vCPUs (AMD EPYC, Intel Xeon).", "a search for a fragment's poses with the learned potential PET-MAD (69 atoms): 95 s on 16 vCPUs (AMD EPYC).", "a search for a fragment's poses among spectators with the learned potential PET-MAD (111 atoms): 618 s on 16 vCPUs (AMD EPYC).", "r²SCAN+rVV10 single point on a slab in our DFT code, with a search for lower electronic states, 2 runs (106 to 111 atoms): 183 to 357 s each on 16 vCPUs (AMD EPYC, Intel Xeon).", "optB88-vdW single point on a slab in our DFT code, with a search for lower electronic states, 2 runs (106 to 111 atoms): 52 to 229 s each on 16 vCPUs (AMD EPYC, Intel Xeon).", "RPBE single point on a slab in our DFT code, with a search for lower electronic states, 2 runs (106 to 111 atoms): 40 to 55 s each on 16 vCPUs (AMD EPYC).", "rev-vdW-DF2 force constants of an adsorbate by finite differences in our DFT code (111 atoms): 1,806 s on 16 vCPUs (Intel Xeon)."]}